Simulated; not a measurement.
{"property": "adsorption energy", "adsorbate": "C4F6", "adsorbate_name": "hexafluorobutadiene", "adsorbate_formula": "C4F6", "surface": "bare rutile TiO₂(110)", "series": ["Adsorption of the fluorocarbons on bare rutile TiO₂(110), changing the carbon frame", "Adsorption of C4F6 on rutile TiO₂(110), changing how the surface is ended"], "definition": "The energy of the slab with one adsorbate, less those of the relaxed clean slab and the free adsorbate, so that a negative one means binding. It has no zero-point, thermal or spin–orbit term.", "method": "Plane-wave PAW DFT, with a dipole correction and Gaussian smearing of 0.01 eV, extrapolated to none. r²SCAN+rVV10 relaxed the slabs at a cutoff of 570 eV with a shifted 2×2 mesh. rev-vdW-DF2, RPBE-D3 and HSE06-D3 are self-consistent single points on those structures, at 510 eV. D3 is the dftd3 library's, with zero damping for RPBE and Becke–Johnson damping for HSE06. The free adsorbate is in a box, at Γ, relaxed from a conformer that the learned potential OrbMol chose. The DFT code's cutoffs are the middle of a smooth edge, and its single points have its search for lower electronic states. The slab's runs have no spin, and that with the adsorbate was tested for a magnetic state. This state may have a partly filled band, so it and the clean slab also had single points with a shifted 4×4 mesh. Those move its energy in r²SCAN+rVV10 only by 0.01 eV (0% of the first value), and the first mesh's values are kept.", "slab": "The slab was cut from the bulk crystal, with 3 trilayers, of which the lowest is held. Its back has split water, which stands in for the crystal below. Its cell has 78 O, 12 H and 36 Ti, and one adsorbate on one side, which is 0.87 per nm².", "search": "The learned potential PET-MAD with D3 and another learned potential proposed poses from 240 starts and 64 further moves. DFT took a few steps in 10 trials, and went on to relax 3. The search was for the whole molecule, and didn't look for its reactions, whose products may lie much lower. Starts were put in contact, so a barrier may lie between the gas and a structure here.", "known_errors": "Against 25 measured energies of small molecules on bare MgO, TiO₂ and ZnO, r²SCAN+rVV10 passed our check. It missed them by 0.12 eV on average (20% of their mean), always binding too strongly, and changes between like cases by 0.08 eV (23%). The other methods' errors in the energies were 9% in rev-vdW-DF2, 17% in RPBE-D3, 24% in HSE06-D3 and 19% in ωB97M-V. None of those adsorbates had F, so this case counts as unchecked. In 76 adsorptions of molecules on silicon and, less often, its oxide and nitride, mostly weak ones, the mean differences from our values corrected to CCSD(T) were 8% (0.05 eV) for r²SCAN+rVV10, 10% for rev-vdW-DF2, 12% for ωB97M-V, 15% for RPBE-D3 and 17% for HSE06-D3. In 70 random cases, two searches that were at least as thorough as this one differed by over 0.05 eV in five (by up to 1.2 eV, or about 50%), and in a sixth only one of them found a minimum with the molecule whole. So a lower structure is missed in a few per cent or more. In 25 cases, 1.3 to 2 times the area moved the energy by 0.02 eV on average (1%), and 0.19 at most. In 27 cases on nine crystalline faces, a slab half as thick again moved it by 0.01 eV on average (1%) and 0.08 at most, but on rutile TiO₂(110) the thickness moved it by up to 0.3 eV (12%).", "notes": ["Binding on this face swings with the number of layers. On the bare slab, split water is bound about 0.1 eV (8%) more strongly than the mean for six and seven layers, and NH₃ within 2% of it. The slab's highest filled level lies in its lower half, about 0.3 eV inside the upper half's gap."], "doubts": ["Some of these results are doubtful; see the notes after them."], "adsorption_energy_eV": {"r²SCAN+rVV10": -1.59, "rev-vdW-DF2": -1.24, "RPBE-D3": -0.65, "HSE06-D3": -0.86}, "agreement": "The 4 functionals agree on the sign. They span 0.94 eV, or 59% of r²SCAN+rVV10's value.", "log10_of_the_desorption_rate_per_s": {"about": "Only an estimate, which takes the binding energy for the barrier. Its prefactor of 1e16 per second is assumed, and could be off by two or three powers of ten. Each 0.1 eV of error in the energy is about another, and r²SCAN+rVV10 mostly binds too strongly, so the true rate is probably higher, and may lie outside the range. A reaction may come first.", "150 °C": {"r²SCAN+rVV10": -3, "range_over_the_functionals": [-3, 8]}, "300 °C": {"r²SCAN+rVV10": 2, "range_over_the_functionals": [2, 10]}}, "in_r²SCAN+rVV10": {"geometry": {"about": "A bond here is a distance within 0.4 Å of the sum of two covalent radii, or 0.3 Å with H.", "binding": "2 of its C are each bonded to 1 O of the surface; 2 of its F are each bonded to 1 Ti of the surface.", "bonds_to_the_surface": {"adsorbate C (which had bonds to 1 C and 2 F) to surface O (which had bonds to 2 Ti)": {"ang": [1.35, 1.35], "bond_index_ICOBI": [1.05, 1.05]}, "adsorbate F (which had bonds to 1 C) to surface Ti (which had bonds to 5 O)": {"ang": [2.57, 2.57], "bond_index_ICOBI": [0.08, 0.08]}}, "height_of_its_lowest_F_over_the_outermost_O_ang": 1.08, "its_most_changed_bonds_free_and_adsorbed_ang": {"C–C": [[1.333, 1.516], [1.333, 1.516], [1.437, 1.321]], "C–F": [[1.308, 1.357], [1.309, 1.357], [1.312, 1.351], [1.312, 1.35]]}, "largest_move_in_the_slab_but_for_H_ang": {"Ti": 0.32}, "shortest_distance_to_its_periodic_images_ang": 6.6}, "parts_of_the_energy_eV": {"straining_the_slab": 5.04, "straining_the_adsorbate": 3.21, "joining_the_two_in_those_shapes": -9.84}, "rVV10's_term_within_the_whole_eV": -0.58, "bader_charges_e": {"net_on_the_adsorbate's_atoms": 1.02, "at_its_closest_bonds_before_and_after": {"adsorbate C (which had bonds to 1 C and 2 F)": [1.26, 1.92], "surface O (which had bonds to 2 Ti)": [-1.04, -1.26], "adsorbate F (which had bonds to 1 C)": [-0.65, -0.66], "surface Ti (which had bonds to 5 O)": [2.33, 2.32]}}, "dipole_of_the_free_adsorbate_debye": 1.0, "shift_of_the_vacuum_level_on_adsorption_eV": -0.04, "other_relaxed_structures": [{"binding": "2 of its C are each bonded to 1 O of the surface; 1 of its F is bonded to 1 Ti of the surface.", "closest_bonds": ["adsorbate C (which had bonds to 1 C and 2 F) to surface O (which had bonds to 2 Ti), 1.32 Å", "adsorbate C (which had bonds to 2 C and 1 F) to surface O (which had bonds to 2 Ti), 1.36 Å"], "moment_muB": 1.8, "energy_from_the_same_zero_eV": -1.48}, {"binding": "2 of its C are each bonded to 1 O of the surface.", "closest_bonds": ["adsorbate C (which had bonds to 1 C and 2 F) to surface O (which had bonds to 2 Ti), 1.33 Å", "adsorbate C (which had bonds to 2 C and 1 F) to surface O (which had bonds to 2 Ti), 1.37 Å"], "moment_muB": 1.21, "energy_from_the_same_zero_eV": -1.38}], "structure": {"about": "In Å, from the slab's nearest atom, with z along the outward normal.", "cell_ang": [[10.972, 0.0, 0.0], [3.312, 10.46, 0.0], [0.0, 0.0, 31.0]], "adsorbate": ["F 4.08 1.80 1.57", "C 2.82 1.41 1.24", "F 2.01 1.98 2.16", "C 2.80 -0.10 1.32", "F 3.99 -0.65 0.98", "C 1.73 -0.88 1.32", "F 1.90 -2.18 0.98", "C 0.28 -0.45 1.24", "F -0.46 -1.54 1.57", "F -0.02 0.49 2.16"], "nearest_atoms_of_the_slab": ["O 0.00 0.00 0.00", "O 2.48 1.82 0.00", "Ti 1.93 -2.53 -1.57", "Ti 4.31 -0.78 -1.57", "O 4.79 3.62 -0.18", "O -2.41 -1.65 -0.18", "O 2.37 -0.63 -1.34", "O 4.78 1.11 -1.30", "O -0.01 -2.40 -1.30", "O 3.83 -2.63 -1.29", "Ti -1.34 -0.89 -1.35", "Ti 3.73 2.82 -1.35", "O 6.21 -0.89 -1.26", "O 1.46 -4.37 -1.26", "Ti 1.20 0.97 -1.53", "O 3.86 -5.12 -0.13", "O 6.20 -3.40 -0.13", "O 2.40 4.31 -1.27", "O -2.35 0.83 -1.27", "O 0.04 2.55 -1.22"]}}, "orbital_levels_from_the_vacuum_eV": {"about": "A thin slab's edges differ from a thick crystal's, and may be those of either face. An empty level within 1.2 eV of the vacuum is left out.", "r²SCAN+rVV10": {"clean_slab_over_the_whole_zone": {"highest_filled": -7.53, "lowest_empty": -5.3}, "free_adsorbate": {"highest_filled": -6.39, "lowest_empty": -1.8}, "clean_slab_on_the_mesh": {"highest_filled": -7.59, "lowest_empty": -5.22}, "with_the_adsorbate_on_the_mesh": {"highest_filled": -5.13, "lowest_empty": -5.12, "shares_of_those_on_the_adsorbate": [0.0, 0.0]}}, "HSE06": {"clean_slab_over_the_whole_zone": {"highest_filled": -8.26, "lowest_empty": -4.88}, "free_adsorbate": {"highest_filled": -7.12, "lowest_empty": -1.49}, "clean_slab_on_the_mesh": {"highest_filled": -8.33, "lowest_empty": -4.82}, "with_the_adsorbate_on_the_mesh": {"highest_filled": -4.69, "lowest_empty": -4.65, "shares_of_those_on_the_adsorbate": [0.0, 0.0]}}}, "notes_on_the_results": {"doubts": ["In HSE06, the DFT code gave the warnings excitonic_instability and uneven_filling for the slab with the adsorbate.", "With the adsorbate the slab has little or no gap in r²SCAN+rVV10, so the energy may depend more than usual on the cell, the mesh and the functional."]}, "runs_below": "They are those on the slab with its adsorbate, and any that ran out of memory. The references' had like inputs, and are left out with their warnings. The first steps were stopped after six on purpose, which the DFT code can call a failure.", "run_times": ["relaxations with a learned potential, and not DFT (136 atoms): 44 s on one shared H100.", "search for poses with the learned potential PET-MAD-S 1.6.0 and D3 (136 atoms): 1,833 s on 16 vCPUs (AMD EPYC).", "r²SCAN+rVV10 first steps from several poses in the DFT code, 3 runs (136 atoms): 657 to 1,168 s each on 8 vCPUs (AMD EPYC, Intel Xeon).", "r²SCAN+rVV10 relaxation, 2 runs (136 atoms): 190 to 700 s each on 8 vCPUs (AMD EPYC, Intel Xeon).", "r²SCAN+rVV10 single point, 6 runs (136 atoms): 390 to 3,904 s each on 16 vCPUs (AMD EPYC, Intel Xeon).", "r²SCAN+rVV10 relaxation, 2 runs (136 atoms): 501 to 874 s each on 16 vCPUs (Intel Xeon).", "rev-vdW-DF2 and RPBE single points (136 atoms): 140 s on 8 vCPUs (AMD EPYC).", "run in the DFT code that needed more memory: 1,756 s on 16 vCPUs (AMD EPYC).", "HSE06 single point (136 atoms): 3,610 s on 32 vCPUs (Intel Xeon)."]}